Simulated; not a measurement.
{"fragment": "cyclo[CCH2CH2CHCCHCH2CH]", "formula": "C8H9", "face": "Ir(111)", "about": "Part of a network of reactions for the thermal atomic layer deposition of Ir on itself. The slab was cut from the crystal at rev-vdW-DF2's lattice (a = 3.859 Å), and is 11.1 Å thick, with its lowest 67% of atoms held. In rev-vdW-DF2's tests of this slab with Cl, CO and an adatom, a finer k-mesh than the energies' moved an energy of adsorption by up to 0.02 eV (1.0%), a wider cell (where the site was the same) by 0.05 eV (2.3%), and more held layers by 0.06 eV (2.9%), where the percentages are of those energies' mean size.", "method": "Plane-wave PAW DFT. rev-vdW-DF2 made the structures and vibrations, from starts that learned potentials proposed, and r²SCAN+rVV10, optB88-vdW and RPBE are single points on those structures. optB88-vdW is close kin to rev-vdW-DF2, so their agreement shows little, and RPBE has no dispersion, so it binds large fragments too weakly. A star marks what is adsorbed. Each fragment is alone in its cell on a clean face, where a film that grows is crowded and rough. Energies are electronic, with no zero-point energy unless they say so. The slab is Ir96, with its lowest 64 atoms held, in a cell of 1.03 nm² by 27.5 Å, with a dipole correction. Its k-mesh is 2×2 shifted for structures and 3×3 shifted for energies, which are extrapolated from a Gaussian smearing of 0.2 eV. Each energy had a search for lower electronic states. rev-vdW-DF2's also tested for a magnet, and the other methods have spin only where it found one. Free molecules and solids were relaxed in rev-vdW-DF2 too, in cells and meshes of their own, and each method has one cutoff for them and the slab. Atoms count as bonded within 1.22 times the sum of their covalent radii plus 0.1 Å, and hollows of different stacking aren't told apart. Wavenumbers are with the slab held still, so by the reduced mass the stretch of a bond to one of its atoms is too low, by up to about half where that atom is much the lighter.", "search": "The learned potential PET-MAD relaxed 112 starts, which were made by docking it at random sites. It then tried 96 changes to the lowest. Another learned potential relaxed 144 more starts. DFT relaxed 2 of the proposed structures.", "known_errors": ["Against 9 binding energies of H, O and small molecules on Ru, Rh and Ir, derived from measurements, the mean absolute error was 0.33 eV (29% of the mean size) in rev-vdW-DF2, 0.49 (43%) in r²SCAN+rVV10, 0.33 (29%) in optB88-vdW and 0.29 (25%) in RPBE. In rev-vdW-DF2, all of them were too strong. RPBE's error is mostly that of NH₃ and two alkanes, which it binds too weakly or not at all. In rev-vdW-DF2, 7 differences between them of over 0.2 eV (0.61 on average) were 25% off, and 100% had the right sign. So rev-vdW-DF2 missed our pass mark (0.2 eV and 25%, with differences under 50% off and 85% right in sign). Trends between faces are barely tested. No measured case had a halogen, a precursor or a large ligand, or was on Mo or a compound.", "A random 75 early fragments were searched again, about three times as hard and from another seed. In rev-vdW-DF2 that found a state over 0.1 eV lower (3% of a mean formation energy) in 6 of them, by at most 0.8 eV. The larger ones among them had had about 50 to 65 starts on PET-MAD, where later ones have 112."], "first_starts_that_became_something_else_on_PET-MAD": {"[CH]1[CH2][CH][C]2[CH2][CH2][CH][C]12*": 9, "cyclo[CCCH2CH2CHCCHCH2]* + H*": 3, "cyclo[CCCH2CH2CHCHCH2CH]*": 2, "cyclo[CCCH2CH2CCHCH2CH]* + H*": 2, "others": 3}, "formation_energy_eV": {"reaction": "8 CH4(g) → cyclo[CCH2CH2CHCCHCH2CH]* + 11.5 H2(g)", "rev-vdW-DF2": 6.33, "r²SCAN+rVV10": 7.07, "optB88-vdW": 6.53, "RPBE": 9.54, "range": "3.21 eV, 44% of their mean size (0.74 eV without RPBE)", "signs": "agree"}, "in_rev-vdW-DF2": {"bonded": "C to 2 Ir (×2); C to 1 Ir (×3)", "bonds_to_the_slab_Å": {"C1–Ir(s)": [2.04, 2.12], "C2–Ir(s)": [2.17], "C7–Ir(s)": [2.16], "C9–Ir(s)": [2.08, 2.11], "C16–Ir(s)": [2.23]}, "own_bonds_Å": {"C1–C2": 1.49, "C2–C4": 1.53, "C4–C7": 1.53, "C7–C9": 1.49, "C9–C10": 1.52, "C10–C13": 1.54, "C1–C16": 1.49, "C13–C16": 1.53}, "bader_charge_e": -0.4, "bader_charges_e": {"C1": -0.23, "C2": -0.07, "C4": 0.05, "C7": -0.08, "C9": -0.22, "C10": 0.03, "C13": 0.04, "C16": -0.07}, "work_function_eV": {"clean": 5.75, "with_it": 4.58}, "d_band_centre_of_the_bonded_atoms_when_clean_eV": -2.13, "largest_move_of_a_slab_atom_Å": 0.21, "wavenumbers_cm-1": "152 194 207 242 251 303 347 380 402 431 443 499 536 615 657 685 772 805 838 851 872 910 935 949 970 986 997 1058 1089 1136 1141 1153 1167 1192 1227 1252 1259 1301 1308 1382 1400 1419 2623 2839 2895 2913 2928 2937 2942 2967 2969", "poses_and_their_eV_above_it_on_the_structures_mesh": [["C to 2 Ir (×2); C to 1 Ir (×3)", 0.0], ["C to 2 Ir (×2); C to 1 Ir (×3)", 0.08]], "structure_Å": "C1 0.00 0.00 1.57; C2 0.11 1.40 2.07; H3 -0.79 1.74 2.61; C4 1.38 1.82 2.81; H5 1.40 1.34 3.81; H6 1.35 2.91 2.99; C7 2.67 1.46 2.08; H8 3.56 1.82 2.63; C9 2.80 0.04 1.66; C10 2.70 -1.14 2.62; H11 3.12 -2.05 2.11; H12 3.38 -0.97 3.48; C13 1.29 -1.53 3.13; H14 1.04 -0.90 4.01; H15 1.33 -2.57 3.49; C16 0.13 -1.37 2.16; H17 -0.80 -1.72 2.63; Ir(s) -1.32 -0.07 0.02; Ir(s) 1.46 -0.10 0.04; Ir(s) 0.04 2.31 0.10; Ir(s) 2.80 2.34 0.11; Ir(s) 4.15 -0.08 0.09; Ir(s) 0.08 -2.44 0.21"}, "run_times": ["a search for a fragment's poses with the learned potential PET-MAD (113 atoms): 911 s on 16 vCPUs (AMD EPYC).", "relaxations with a learned potential, and not DFT (113 atoms): 11 s on one shared H100.", "rev-vdW-DF2 relaxation of a slab, 3 runs (96 to 113 atoms): 58 to 156 s each on 16 vCPUs (AMD EPYC, Intel Xeon).", "rev-vdW-DF2 single point on a slab, with a search for lower electronic states, 3 runs (96 to 113 atoms): 30 to 628 s each on 16 vCPUs (AMD EPYC).", "r²SCAN+rVV10 single point on a slab, with a search for lower electronic states, 2 runs (96 to 113 atoms): 206 to 288 s each on 16 vCPUs (AMD EPYC).", "optB88-vdW single point on a slab, with a search for lower electronic states, 2 runs (96 to 113 atoms): 52 to 96 s each on 16 vCPUs (AMD EPYC).", "RPBE single point on a slab, with a search for lower electronic states, 2 runs (96 to 113 atoms): 39 to 95 s each on 16 vCPUs (AMD EPYC).", "rev-vdW-DF2 force constants of an adsorbate by finite differences in the DFT code, 3 runs (113 atoms): 1,012 to 1,123 s each on 16 vCPUs (AMD EPYC)."]}